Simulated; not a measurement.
{"formula": "Sc5Sn3", "space_group": "P6_3/mcm", "property": "relaxed structure and ground state", "method": {"name": "PBE", "program": "dft", "in_general": "The crystal is relaxed with density functional theory in a plane-wave PAW code, using PBE, a GGA functional, with spin. DFT starts from a learned potential's guess (PET-MAD or PET-OMat) where that lies near the starting structure, and from the starting structure too where the guess goes far. A few collinear magnetic orders are tried wherever a moment survives, and the relaxation keeps the starting symmetry unless such an order lowers it. All this is at 0 K, for perfectly ordered crystals, without zero-point energy, spin–orbit coupling, a Hubbard U or long-range dispersion forces."}, "values": {"volume_Å3_per_atom": 23.58, "density_g_per_cm3": 5.11, "formation_energy_eV_per_atom": -0.685, "band_gap_eV": 0.0, "magnetic_order": "none"}, "structure": {"cell": {"a": 8.454, "c": 6.096}, "sites": [["Sc", "4d", "1/3", "2/3", 0], ["Sc", "6g", 0.2362, 0, 0.25], ["Sn", "6g", 0.6053, 0, 0.25]], "relaxed_in": "PBE", "starting_structure": "a measured one from the Crystallography Open Database", "before_relaxation": {"space_group": "P6_3/mcm", "cell": {"a": 8.35, "c": 6.055}, "sites": [["Sc", "4d", "1/3", "2/3", 0], ["Sc", "6g", 0.2376, 0, 0.25], ["Sn", "6g", 0.6049, 0, 0.25]]}}, "measured": ["Measured at an unlisted temperature: a = 8.350 Å and c = 6.055 Å (Derkach et al., Zeitschrift für Kristallographie - New Crystal Structures 212, 290, 1997; COD 8104090). The relaxed volume is 3.2% larger. In the measured cell, the relaxed fractional coordinates put every atom within 0.02 Å of its measured place."], "notes_on_the_results": {"notes": ["Relaxed Sc₅Sn₃: space group P6_3/mcm, 16 atoms in the primitive cell, 23.58 Å³ per atom, 5.11 g/cm³", "Neighbours: Sc1 has 6 Sn at 3.01 Å and 8 Sc (2 at 3.05 and 6 at 3.64 Å). Sc2 has 5 Sn (2 at 2.91, 1 at 3.12 and 2 at 3.33 Å) and 10 Sc (2 at 3.46 and 8 at 3.64 Å). Sn has 9 Sc at 2.91 to 3.33 Å and 2 Sn at 3.53 Å.", "Formation energy: −0.685 eV per atom, from hcp Sc (space group P6_3/mmc) and grey Sn (space group Fd-3m).", "Magnetism: no moments. No lower state came from starting with parallel or opposed spins.", "Band gap (PBE): none, so it is a metal. The density of states at the Fermi level, averaged over about 0.1 eV, is 0.69 per eV per atom."]}, "run_times": {"this_calculation": ["PBE single point, 9 runs (16 atoms): from 11 s (150 k-points, light settings) to 43 s (150 k-points, spin-polarised, light settings) on 4 vCPUs (Intel Xeon), summing to 3.8 min.", "PBE single point, 3 runs (16 atoms, 150 k-points, spin-polarised, light settings): 17 to 41 s each on 16 vCPUs (AMD EPYC), summing to 86 s.", "PBE relaxation (16 atoms, 150 k-points, 5 steps): 12 s on 16 vCPUs (Intel Xeon).", "PBE single point with band energies (16 atoms, 175 k-points, bands at 78 k-points): 13 s on 16 vCPUs (Intel Xeon).", "Together these used 45 vCPU-minutes."]}}